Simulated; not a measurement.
{"formula": "MgFeVMo3O14", "space_group": "P2_1", "property": "effective masses", "method": {"name": "r²SCAN+U without spin–orbit coupling or phonons, as the bare bands' conductivity masses, averaged over each edge's carriers at 300 K", "program": "The DFT code and BoltzTraP2 26.3.1"}, "notes": ["A carrier's mass is the harmonic mean over directions.", "The distance to the next band is the least at one k-point, among the states within 0.1 eV of the edge.", "The moments are held in their order, which a real crystal may have lost at 300 K. Another order, even of nearly the same energy, can halve or double a heavy mass.", "Values are capped at 50 mₑ. A heavier mass is only rough, and the interpolation's noise can make it far too light.", "These masses can depend strongly on the U, and with the same U two codes differed by a quarter in one of our tests. Real carriers in such a crystal may hop as small polarons, which are left out.", "Coordinates of k are in the reciprocal axes of the conventional cell.", "The remaining notes are on the crystal's structure and ground state.", "In our tests on oxides, the gap in r²SCAN with a U missed measured ones by 0.5 eV on average, and was about as often too wide as too narrow.", "r²SCAN+U can choose the wrong magnetic order, or give one to a crystal that really has none."], "caution": "Some of these results are doubtful; see the notes after them.", "values": {"electron_mass_mₑ": 16, "electron_masses_by_direction_mₑ": {"along b": 8.8, "along [101]": 15, "along [10−1]": "over 50"}, "electron_density_of_states_mass_mₑ": 10, "effective_density_of_conduction_states_at_300_K_per_cm3": 8.4e+20, "conduction_bottom_at": "zone-boundary point k = (0.5, 0, 0)", "distance_to_the_next_conduction_band_of_its_spin_eV": 0.06, "hole_mass_mₑ": 24, "hole_masses_by_direction_mₑ": {"at 10° from [10−1]": 17, "along b": 25, "at 8° from [101]": 38}, "hole_density_of_states_mass_mₑ": 9.5, "effective_density_of_valence_states_at_300_K_per_cm3": 7.3e+20, "valence_top_at": "zone-boundary point k = (0, 0.5, 0)", "distance_to_the_next_valence_band_of_its_spin_eV": 0.11}, "structure": {"cell": {"a": 8.323, "b": 8.997, "c": 8.534, "beta": 112.7}, "sites": [["Mg", "2a", 0.25, 0.0021, 0.4305], ["Fe", "2a", 0.2361, 0.0052, 0.0573], ["V", "2a", 0.1171, 0.6456, 0.9025], ["Mo", "2a", 0.0461, 0.627, 0.365], ["Mo", "2a", 0.3853, 0.3629, 0.6004], ["Mo", "2a", 0.4478, 0.3864, 0.1384], ["O", "2a", 0.0565, 0.0961, 0.8541], ["O", "2a", 0.1023, 0.086, 0.5463], ["O", "2a", 0.0964, 0.0754, 0.1888], ["O", "2a", 0.1163, 0.8088, 0.4001], ["O", "2a", 0.1268, 0.8112, 0.0018], ["O", "2a", 0.1899, 0.667, 0.7548], ["O", "2a", 0.2355, 0.4971, 0.4439], ["O", "2a", 0.262, 0.5124, 0.0582], ["O", "2a", 0.3048, 0.3281, 0.7513], ["O", "2a", 0.3757, 0.2015, 0.1019], ["O", "2a", 0.3879, 0.1974, 0.4989], ["O", "2a", 0.3972, 0.9339, 0.2929], ["O", "2a", 0.4021, 0.9356, 0.951], ["O", "2a", 0.4537, 0.916, 0.6428]], "relaxed_in": "r²SCAN+U (U = 2.5 eV on Fe, 1 eV on V and 2.7 eV on Mo)", "starting_structure": "a calculated one from the Materials Project"}, "ground_state": {"method": "r²SCAN+U", "program": "dft", "energy_above_hull_meV_per_atom": 16, "magnetic_order": "antiferromagnetic"}, "notes_on_the_results": {"notes": ["Electrons, whose edge lies at the zone-boundary point k = (0.5, 0, 0): 8.76 mₑ along b, 14.7 along [101] and 490 along [10−1], with a harmonic mean of 16.3. Their density-of-states mass, with all bands and valleys, is 10.4 mₑ. At the edge's own wavevector, the next band of its spin lies 0.13 eV higher. Among the states within 0.1 eV of the edge, that vertical distance falls to about 0.06 eV."], "on_the_method": {"known_error": "We have no test on magnets or on bands as narrow as its electrons' and holes', whose masses depend strongly on the functional and the U, and whose real carriers often hop as small polarons."}}, "run_times": {"this_property": ["r²SCAN+U single point with band energies, 7 runs (40 atoms, 72 k-points, spin-polarised): from 65 s (bands at 1 k-point) to 6.8 min (bands at 206 k-points) on 16 vCPUs (AMD EPYC), summing to 31 min.", "BoltzTraP2, band interpolation and Boltzmann transport (40 atoms, 16 bands, 212 irreducible k-points): 6 s on 4 vCPUs (AMD EPYC).", "Together these used 8.4 vCPU-hours."]}}